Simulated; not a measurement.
{"formula": "Mn3Sn", "space_group": "Cmcm", "property": "the elastic constants, and the bulk, shear and Young's moduli", "method": {"name": "small strains, starting from the crystal as relaxed in r²SCAN", "program": "our DFT code", "run_in": "r²SCAN", "as_run": ["Our DFT code strained the relaxed crystal, in r²SCAN."], "by_quantity": ["elastic constant C₁₁, elastic constant C₁₂, elastic constant C₁₃, elastic constant C₃₃, elastic constant C₄₄, elastic constant C₆₆: r²SCAN; in the listed cell's axes, as a mean over any domains of the calculated Cmcm structure"], "in_general": "The cell is strained slightly along each independent direction, its atoms are relaxed, and the elastic constants are read from the stresses, in the ground state's own method and magnetic order. The moduli are Hill's means for a dense polycrystal at 0 K. They say how a perfect crystal gives at first, and nothing of when it yields or breaks. Our DFT code, VASP or ABINIT gives the forces and stresses, and our own scripts fit the constants to them. Outside our DFT code they also relax the atoms, and they correct VASP's stress for its cutoff.", "caveats": ["Real crystals have a little extra Mn on the Sn sites. This is the ideal Mn₃Sn."]}, "notes": ["Our DFT code strained the relaxed crystal, in r²SCAN."], "structure": {"cell": {"a": 5.746, "b": 9.912, "c": 4.666}, "sites": [["Mn", "4c", 0, 0.1494, 0.25], ["Mn", "8g", 0.2482, 0.9129, 0.25], ["Sn", "4c", 0, 0.6687, 0.25]], "relaxed_in": "r²SCAN", "starting_structure": "a measured one from the Crystallography Open Database"}, "values": {"bulk_modulus_in_GPa": 72, "shear_modulus_in_GPa": 42, "Young's_modulus_in_GPa": 105}, "notes_on_the_results": {"notes": ["Elastic constants in GPa (atoms relaxed under strains of about 2%, x along a and y in the plane of a and b): C₁₁ = 129, C₁₂ = 40.4, C₁₃ = 44.8, C₂₂ = 124, C₂₃ = 38.1, C₃₃ = 147, C₄₄ = 35.3, C₅₅ = 41.0, C₆₆ = 41.8.", "A polycrystal, by Hill's mean: bulk modulus 71.7 GPa, shear modulus 41.9 GPa, Young's modulus 105 GPa, Poisson's ratio 0.26."]}, "run_times": {"this_calculation": ["Our DFT code, r²SCAN relaxation in a fixed cell for the elastic constants, 7 runs (16 atoms, 858 k-points, spin-polarised): from 6.8 min to 18 min (both of those: 4 steps) on 16 vCPUs, summing to 82 min."]}}